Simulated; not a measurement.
{"formula": "La3Si", "space_group": "Cmcm", "property": "magnetic moments under pressure", "method": {"name": "r²SCAN, from cells of slightly less and more volume with the shape and atoms relaxed, at 0 K", "program": "dft", "known_error": "In our tests of r²SCAN on three strongly magnetic metals, the net moment's fall with pressure was within 12% of the measured one in two of them, but three times too small in YFe₂, and in 29 crystals whose d ln m/d ln V was 1 or more, another meta-GGA found no magnetic order in half, and typically differed by a factor of two in the rest."}, "notes": ["The remaining notes are on the crystal's structure and ground state.", "r²SCAN can give a metal moments that are too large, or that the real one lacks, and can choose the wrong order."], "structure": {"cell": {"a": 4.273, "b": 12.669, "c": 9.7}, "sites": [["La", "4c", 0, 0.0731, 0.25], ["La", "8f", 0, 0.3541, 0.0515], ["Si", "4c", 0, 0.7543, 0.25]], "relaxed_in": "r²SCAN", "starting_structure": "a calculated one from the Alexandria database"}, "values": {"log_moment_slope_with_log_volume": 1.57, "hydrostatic_bulk_modulus_GPa": 33.4}, "ground_state": {"method": "r²SCAN", "program": "dft", "energy_above_hull_meV_per_atom": 0, "magnetic_order": "antiferromagnetic"}, "notes_on_the_results": {"notes": ["With 2% less and more volume (steps of 0.02 in ln V), and the shape and atoms relaxed, in the same magnetic order, the pressure changes by +0.68 and −0.65 GPa, which is a bulk modulus of 33.4 GPa. Each 1% of volume changes a by 0.25%, b by 0.52% and c by 0.23%.", "The integral of the spin density's size, which is 0.44 μB per atom, changes by −3.44% when squeezed and by +2.85% when stretched, so d ln m/d ln V is 1.57."]}, "run_times": {"this_property": ["r²SCAN relaxation in a fixed cell, 6 runs (16 atoms, 168 k-points, spin-polarised): from 47 s (3 steps) to 2.2 min (4 steps) on 16 vCPUs, summing to 10 min."]}}